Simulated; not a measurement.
{"formula": "EuRu2P2", "space_group": "I4/mmm", "property": "magnetic ground state among collinear orders", "method": {"name": "r²SCAN", "program": "dft", "known_error": "On compounds whose moments are Eu's in our tests, it told rightly whether a magnet has a net moment or is an antiferromagnet in 40 of 65, gave a net moment to 25 of the 51 antiferromagnets, and gave moments to all 6 that have no magnetic order. Its competing phases and elements may have used one too. Put on one zero, their energies agreed within 0.13 meV per atom in nine of ten, but about one magnetic run in fifty ended in another state."}, "notes": ["The moments are spins alone, and a site's is that within a sphere whose radius is about 0.4 of its atom's shortest bond.", "The polarisation is averaged over about 0.1 eV.", "Eu's filled 4f levels lie too high, and can add states of one spin at the Fermi level, so the polarisation may be far too large.", "r²SCAN puts Eu's filled 4f levels too high, which narrows the gap of a compound of divalent Eu or closes it, and its volume can be 5% too small.", "r²SCAN can choose the wrong magnetic order in a metal."], "caution": "Some of these results are doubtful; see the notes after them.", "values": {"magnetic_order": "ferromagnetic", "kind_of_order_is_decided_in_this_method": true, "net_moment_μB_per_formula_unit": 6.86, "magnetisation_T": 0.92, "site_moments_μB": {"Eu": 6.8}, "spin_polarisation_at_fermi_level_percent": 34, "list_of_orders": [{"order": "parallel spins", "energy_meV_per_magnetic_atom": 0}, {"order": "spins opposed in none of the Eu–Eu pairs at 4.02 Å and all at 6.09 Å", "energy_meV_per_magnetic_atom": 9.3}, {"order": "spins opposed in 1/4 of the Eu–Eu pairs at 4.02 Å and 1/4 at 6.09 Å", "energy_meV_per_magnetic_atom": 11.1}, {"order": "spins opposed in all of the Eu–Eu pairs at 4.02 Å and half at 6.09 Å", "energy_meV_per_magnetic_atom": 14.2}]}, "structure": {"cell": {"a": 4.024, "c": 10.776}, "sites": [["Eu", "2a", 0, 0, 0], ["Ru", "4d", 0, 0.5, 0.25], ["P", "4e", 0, 0, 0.3556]], "relaxed_in": "r²SCAN", "starting_structure": "a calculated one from the Materials Project"}, "ground_state": {"method": "r²SCAN", "program": "dft", "energy_above_hull_meV_per_atom": 0}, "notes_on_the_results": {"notes": ["By their coarse meshes of k-points, the list's energies can be several meV off.", "This is the lowest state found from five collinear starts. The list's distances and energies, per Eu, are from rougher runs with fewer k-points, on the structure relaxed from parallel spins. With the full k-points, and relaxed only where that promised a gain, the best other state lies 9.0 meV per Eu higher. The list leaves out further states, from +16.3 up."]}}